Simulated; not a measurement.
{"formula": "AgIn2S4", "space_group": "Fd-3m", "property": "Bader charges", "method": {"name": "r²SCAN, with Bader's analysis of the density", "program": "our DFT code", "known_error": "In our tests on over 100 crystals, our DFT code's and VASP's mean charges of an element differed by 0.01 e in the median, and by about 0.3 e at most, in perchlorates, where our DFT code's match a calculation with all the electrons."}, "notes": ["A Bader charge is not an oxidation state: in a salt it's usually smaller, and in an alloy it also counts how the atoms share the space.", "Our own script averages the atoms' charges, and gives any maximum of the density on a bond between two like atoms of a non-metal or metalloid to those atoms.", "Electrons between the atoms, as in an electride, count as an atom's unless the density has a maximum there."], "values": {"mean_charges_e": {"Ag": 0.54, "In": 1.43, "S": -0.85}, "mean_basin_volumes_Å3": {"Ag": 22.0, "In": 15.1, "S": 26.5}}, "structure": {"origin_choice": 2, "cell": {"a": 10.816}, "sites": [["Ag", "8a", 0.125, 0.125, 0.125], ["In", "16d", 0.5, 0.5, 0.5], ["S", "32e", 0.2576, 0.2576, 0.2576]], "relaxed_in": "r²SCAN", "starting_structure": "a calculated one from the Alexandria database"}, "ground_state": {"method": "r²SCAN", "program": "our DFT code", "energy_above_hull_meV_per_atom": 96, "magnetic_order": "none"}, "run_times": {"this_property": ["Our DFT code, r²SCAN single point with Bader charges (14 atoms, 7×7×7 k-mesh): 23 s on 4 vCPUs (AMD EPYC)."]}}